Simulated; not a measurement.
{"formula": "CsTl3(SeO3)2", "space_group": "P-3", "property": "refractive index and optical absorption", "method": {"name": "r²SCAN with spin–orbit coupling, by independent particles, with the shift that would give HSE06's gap without the coupling, and without excitons, local fields or phonons", "program": "dft", "known_error": "In our tests it missed 15 measured gaps of compounds of Tl, Pb or Bi by 0.4 eV on average, mostly too low, and eight refractive indices were 4% too high."}, "notes": ["Each transition is smeared by 0.1 eV, which limits how well an onset is placed.", "The remaining notes are on the crystal's structure and ground state.", "The gap in r²SCAN is typically 20 to 30% too narrow, by our tests.", "With spin–orbit coupling a gap in r²SCAN is usually too narrow, so it needn't be nearer the real one than the gap without."], "values": {"refractive_index_at_long_wavelengths": 2.02, "electronic_permittivity": 4.09, "refractive_index_at_589_nm": 2.1, "refractive_index_at_589_nm_by_polarisation": {"across c": 2.12, "along c": 2.06}, "birefringence_at_long_wavelengths": 0.068, "birefringence_at_589_nm": 0.059, "abbe_number": 18, "onset_of_direct_absorption_at_1_per_μm_eV": 3.71, "onset_above_band_gap_eV": 0.21, "onset_of_direct_absorption_at_10_per_μm_eV": 4.06, "direct_absorption_at_589_nm_per_μm": 0, "efficiency_of_an_ideal_solar_cell_0.5_μm_thick_by_direct_absorption_percent": 0.5}, "structure": {"cell": {"a": 6.299, "c": 7.525}, "sites": [["Cs", "1a", 0, 0, 0], ["Tl", "1b", 0, 0, 0.5], ["Tl", "2d", "1/3", "2/3", 0.1588], ["Se", "2d", "1/3", "2/3", 0.6442], ["O", "6g", 0.1107, 0.4048, 0.7404]], "relaxed_in": "r²SCAN", "starting_structure": "a calculated one, made by putting other elements into a structure from the Materials Project or the Crystallography Open Database and relaxing it with the learned potential PET-OMat"}, "ground_state": {"method": "r²SCAN", "program": "dft", "energy_above_hull_meV_per_atom": 40, "magnetic_order": "none"}, "notes_on_the_results": {"notes": ["Every transition is moved up by 0.67 eV, which without the coupling would make the least direct gap 4.11 eV, as in HSE06. The coupling narrows r²SCAN's least direct gap by 0.39 eV, to 3.04 eV, which the shift makes 3.71 eV. It narrows r²SCAN's band gap by 0.35 eV, and the same change turns the 3.85 eV in HSE06 into 3.50 eV.", "Some polarisation reaches 1 per μm at 3.71 eV, and at 3.86 eV all of them do, a spread of 0.15 eV. By axis, it is first reached at 3.86 eV across c and 3.71 eV along c.", "Up to 11 eV, the mean ε₂, smoothed by 0.1 eV, has peaks of 5.5 at 5.7 eV and 4.6 at 8.0 eV.", "Without the coupling, by the same functional and shift, absorption would reach 1 per μm at 4.11 eV, which is 0.26 eV above its band gap of 3.85 eV; the spread between polarisations would be 0.16 eV; the index at 589 nm would be 2.07; the Abbe number would be 20.2; a film's efficiency would be 0.0%."]}, "run_times": {"this_property": ["r²SCAN single point (12 atoms, 36 k-points): 8 s on 4 vCPUs (Intel Xeon).", "HSE06 single point with band energies (12 atoms, 18 k-points, bands at 4 k-points): 19 s on 16 vCPUs (Intel Xeon).", "r²SCAN+SOC single point with band energies (12 atoms, 36 k-points, with a search for the band edges over many further k-points): 11 s on 16 vCPUs (Intel Xeon).", "r²SCAN+SOC single point with independent-particle optics (12 atoms, 81 k-points, 2,187-point k-mesh for the optics, 216 bands): 7.8 min on 16 vCPUs (Intel Xeon).", "r²SCAN single point with independent-particle optics (12 atoms, 81 k-points, 2,187-point k-mesh for the optics, 108 bands): 98 s on 16 vCPUs (Intel Xeon).", "r²SCAN single point with independent-particle optics (12 atoms, 81 k-points, 108 bands, k·p interpolation between the k-points): 59 s on 4 vCPUs (Intel Xeon).", "Together these used 2.7 vCPU-hours."]}}